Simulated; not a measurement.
{"formula": "Mn2ZrSnO6", "space_group": "R3", "property": "effective masses", "method": {"name": "r²SCAN+U without spin–orbit coupling or phonons, as the bare bands' conductivity masses, averaged over each edge's carriers at 300 K", "program": "The DFT code and BoltzTraP2 26.3.1"}, "notes": ["A carrier's mass is the harmonic mean over directions.", "The distance to the next band is the least at one k-point, among the states within 0.1 eV of the edge.", "A density-of-states mass is that of one band with both spins which would hold as many carriers.", "The moments are held in their order, which a real crystal may have lost at 300 K. Another order, even of nearly the same energy, can halve or double a heavy mass.", "These masses can depend strongly on the U, and with the same U two codes differed by a quarter in one of our tests. Real carriers in such a crystal may hop as small polarons, which are left out.", "Coordinates of k are in the reciprocal axes of the conventional cell.", "The remaining notes are on the crystal's structure and ground state.", "In our tests on oxides of divalent Mn or Ni, the gap in r²SCAN with a U was mostly too narrow, by up to 1.8 eV.", "r²SCAN+U can choose the wrong magnetic order, or give one to a crystal that really has none."], "caution": "Some of these results are doubtful; see the notes after them.", "values": {"electron_mass_mₑ": 0.4, "electron_masses_by_direction_mₑ": {"in the ab plane": 0.37, "along c": 0.49}, "electron_density_of_states_mass_mₑ": 0.25, "effective_density_of_conduction_states_at_300_K_per_cm3": 3.2e+18, "conduction_bottom_at": "Γ", "distance_to_the_next_conduction_band_of_its_spin_eV": 1.33, "distance_to_the_conduction_bottom_of_the_other_spin_eV": 0.21, "hole_mass_mₑ": 7.1, "hole_masses_by_direction_mₑ": {"in the ab plane": 11, "along c": 4.1}, "hole_density_of_states_mass_mₑ": 8.2, "effective_density_of_valence_states_at_300_K_per_cm3": 5.9e+20, "valence_top_at": "near k = (0.02, 0, 0.32)", "distance_to_the_next_valence_band_of_its_spin_eV": 0.0, "distance_to_the_valence_top_of_the_other_spin_eV": 0.05}, "structure": {"cell": {"a": 5.403, "c": 14.291}, "sites": [["Mn", "3a", 0, 0, 0], ["Mn", "3a", 0, 0, 0.4955], ["Zr", "3a", 0, 0, 0.2169], ["Sn", "3a", 0, 0, 0.7142], ["O", "9b", 0.0467, 0.3502, 0.7842], ["O", "9b", 0.0486, 0.6932, 0.286]], "relaxed_in": "r²SCAN+U (U = 1.7 eV on Mn)", "starting_structure": "a calculated one from the Alexandria database"}, "ground_state": {"method": "r²SCAN+U", "program": "dft", "energy_above_hull_meV_per_atom": 28, "magnetic_order": "ferrimagnetic"}, "notes_on_the_results": {"notes": ["The remaining notes are on the crystal's structure and ground state.", "Its opposed Mn moments are equal, as in an antiferromagnet, and it counts as ferrimagnetic only because no symmetry relates their sites."], "on_the_method": {"known_error": "We have no test on magnets or on bands as narrow as its holes', whose masses depend strongly on the functional and the U, and whose real carriers often hop as small polarons."}}, "run_times": {"this_property": ["r²SCAN+U single point with band energies, 6 runs (10 atoms, 7×7×7 k-mesh, spin-polarised): from 8 s (bands at 3 k-points) to 31 s (bands at 320 k-points) on 16 vCPUs (AMD EPYC), summing to 1.9 min.", "r²SCAN+U single point with band energies (10 atoms, 7×7×7 k-mesh, bands at 1 k-point, spin-polarised): 25 s on 4 vCPUs (AMD EPYC).", "BoltzTraP2, band interpolation and Boltzmann transport (10 atoms, 6 bands, 525 irreducible k-points): 50 s on 4 vCPUs (AMD EPYC).", "Together these used 35 vCPU-minutes."]}}